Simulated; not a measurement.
{"formula": "Mn3Ru", "space_group": "Immm", "property": "relaxed structure and formation energy", "method": {"name": "r²SCAN", "program": "dft", "known_error": "On magnetic metals in our tests, it missed measured formation enthalpies by 0.08 eV per atom and volumes by 2% on average. Its competing phases and elements may have used any of our builds. Put on one zero, their energies agreed within 0.13 meV per atom in nine of ten, but about one magnetic run in fifty ended in another state."}, "notes": ["A learned potential took the relaxation's first steps, and DFT finished it. No distortion of lower symmetry was looked for, except any that an order of spins or orbitals brings, so the crystal may be unstable against one.", "The hull is built from a list of measured and predicted phases of these elements, in the same method. Most of those were relaxed by a learned potential and then loosely by DFT, which in a few left the potential's cell as it was.", "In our tests the cohesive energies of 22 transition metals missed by 0.4 eV per atom on average, and a compound carries its elements' errors in proportion.", "The states at the Fermi level are averaged over about 0.1 eV.", "A label such as Mn1 counts that element's sites, in the structure's order.", "The formation energy is relative to antiferromagnetic δ-Mn (lower in r²SCAN than its usual form) and hcp Ru.", "A non-collinear magnetic order, of which none was calculated, may be lower.", "r²SCAN can give a metal moments that are too large, or that the real one lacks, and can choose the wrong order.", "r²SCAN's large moments on Mn made several metals' volumes over 5% too large in our tests."], "structure": {"cell": {"a": 3.307, "b": 4.086, "c": 16.338}, "sites": [["Mn", "2a", 0, 0, 0], ["Mn", "2c", 0.5, 0.5, 0], ["Mn", "4i", 0, 0, 0.2461], ["Mn", "4j", 0.5, 0, 0.1251], ["Ru", "4j", 0.5, 0, 0.3752]], "relaxed_in": "r²SCAN", "before_relaxation": {"source": "a calculated one from the Alexandria database", "space_group": "I4/mmm", "cell": {"a": 3.696, "c": 14.52}, "sites": [["Mn", "4c", 0, 0.5, 0], ["Mn", "4d", 0, 0.5, 0.25], ["Mn", "4e", 0, 0, 0.122], ["Ru", "4e", 0, 0, 0.3736]]}}, "values": {"formation_energy_eV_per_atom": -0.145, "energy_above_hull_meV_per_atom": 6, "cohesive_energy_eV_per_atom": 4.14, "band_gap_eV": 0.0, "states_at_fermi_level_per_eV_per_atom": 0.49, "unenhanced_sommerfeld_coefficient_mJ_per_K2_per_mol_of_atoms": 1.16, "density_g_per_cm3": 8.0, "volume_Å3_per_atom": 13.8, "magnetic_order": "antiferromagnetic", "kind_of_order_is_decided_in_this_method": true, "net_moment_μB_per_formula_unit": 0.0, "dimensions_of_bonding": 3, "is_polar": false, "nearest_neighbours_Å": {"Mn–Mn": 2.58, "Mn–Ru": 2.63}, "neighbours": {"Mn1": "8 Mn at 2.63 Å and 4 Ru at 2.89 Å", "Mn2": "4 Ru at 2.63 Å and 8 Mn (4 at 2.63 and 4 at 2.89 Å)", "Mn3": "8 Mn (2 at 2.58, 4 at 2.63 and 2 at 2.93 Å) and 4 Ru (2 at 2.68 and 2 at 2.85 Å)", "Mn4": "8 Mn at 2.58 to 2.93 Å and 4 Ru at 2.63 Å", "Ru": "12 Mn at 2.63 to 2.89 Å"}, "shortest_distances_of_other_pairs_Å": {"Ru–Ru": 3.31}, "lowest_mixture_of_other_formulas": [{"formula": "MnRu", "space_group": "Pm-3m", "share_of_atoms": 0.5, "formation_energy_eV_per_atom": -0.122, "structure_is_by_analogy": true}, {"formula": "Mn", "share_of_atoms": 0.5}], "energy_above_that_mixture_meV_per_atom": -84}, "notes_on_the_results": {"notes": ["The crystal's relaxation began in space group I4/mmm with 8 atoms in the primitive cell, and didn't keep that symmetry.", "The crystal lies 6 meV per atom above another structure of this formula, one from our own calculations in space group P4/mmm. That structure has a formation energy of −0.151 eV per atom and 13.9 Å³ per atom, and is listed with 4 atoms in its primitive cell. On its own mesh of k-points, that structure's gap is zero in r²SCAN."]}, "run_times": {"relaxation_and_ground_state": ["The learned potential PET-OMat, first guess at the structure, which DFT may not use (8 atoms): 12 s on 4 vCPUs (AMD EPYC).", "r²SCAN single point, 42 runs (spin-polarised): from 11 s (8 atoms, 100 k-points) to 79 s (16 atoms, 128 k-points, light settings) on 4 vCPUs (Intel Xeon), summing to 22 min.", "r²SCAN single point, 10 runs (16 atoms, spin-polarised): from 9 s (128 k-points, light settings) to 50 s (396 k-points) on 16 vCPUs, summing to 4.8 min.", "r²SCAN relaxation, 13 runs (spin-polarised): from 8 s (8 atoms, 400 k-points, 2 steps) to 91 s (16 atoms, 396 k-points, 6 steps) on 16 vCPUs, summing to 8.8 min.", "r²SCAN single point with band energies (16 atoms, 396 k-points, bands at 210 k-points, spin-polarised): 92 s on 16 vCPUs (Intel Xeon).", "Together these used 5.5 vCPU-hours."]}}